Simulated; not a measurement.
{"formula": "TaRhIr2", "space_group": "P4/mmm", "property": "optical response and colour of a metal", "method": {"name": "r²SCAN", "program": "dft", "known_error": "In our tests on 21 metals, its reflectance near 633 nm missed the measured one by 4 percentage points in the median, but by 19 to 28 in copper, TiN and AuAl₂, and in an earlier test by 38 in VN."}, "notes": ["The spectrum is that of independent particles, without local fields or spin–orbit coupling. The free electrons' damping isn't calculated, but taken as 0.1 eV. The transitions between bands are smeared by 0.1 eV, and their lifetimes, which would smooth peaks and dips, are left out.", "A reflectance is a flat surface's at normal incidence, and the colour is that of its mirror reflection in daylight. They and ε are means over polarisations. The film is free-standing and has that mean ε, and the sunlight is AM1.5G. The sphere is far smaller than the wavelength, and a value for a range is a mean over photon energy.", "The lowest plasmon is taken as the first energy at which ε₁ rises through zero with an ε₂ under 2, or under 5 if that zero is sharp. The strongest peak of energy loss can lie far higher. Over 8 eV ε₁ often grazes zero, so the plasmon can be many eV wide, and another zero could have counted. Its energy hasn't been tested against measurement."], "structure": {"cell": {"a": 3.896, "c": 3.869}, "sites": [["Ta", "1a", 0, 0, 0], ["Rh", "1c", 0.5, 0.5, 0], ["Ir", "2e", 0, 0.5, 0.5]], "relaxed_in": "r²SCAN", "starting_structure": "a calculated one from the Alexandria database"}, "values": {"unscreened_plasma_energy_of_free_electrons_eV": 5.42, "least_unscreened_plasma_energy_over_polarisations_eV": 5.24, "polarisation_of_plasmon_and_onset": "none, as they are those of the mean ε", "lowest_plasmon_eV": 14.09, "interband_onset_eV": null, "reflectance_percent": {"450 nm": 60, "550 nm": 60, "633 nm": 55, "650 nm": 54}, "permittivity_at_633_nm": {"ε1": 23, "ε2": 28}, "interband_ε2": {"0.5 eV": 7.4, "0.75 eV": 17, "1 eV": 33, "1.25 eV": 38, "1.5 eV": 24, "2 eV": 29, "3 eV": 37, "5 eV": 13}, "colour_CIELAB": {"L*": 81, "a*": -3, "b*": -2, "C*": 3}, "sunlight_absorbed_by_an_opaque_piece_percent": 41, "daylight_through_a_10_nm_film_percent": 10, "width_of_hyperbolic_range_eV": 0.0, "absorption_of_a_small_sphere_in_water_um2_per_um3": {"400 to 700 nm": 5.8, "700 to 1350 nm": 3.6}, "mean_interband_ε2_from_800_to_2500_nm": 26}, "ground_state": {"method": "r²SCAN", "program": "dft", "energy_above_hull_meV_per_atom": 0, "magnetic_order": "none"}, "notes_on_the_results": {"notes": ["The free electrons' plasma energy is 5.42 eV (5.5 across c and 5.2 along c). The mean ε₁ first rises through zero at 0.75 eV, but with an ε₂ of 24 that is too damped to count as a plasmon. The lowest zero that is sharp, or has little loss, is the plasmon at 14.09 eV.", "Up to 8 eV, the mean ε₂ of the transitions between bands has local peaks of 40 at 1.2 eV and 40 at 2.4 eV. It is already over 1 at 0.3 eV, the lowest energy that is looked at, so no onset is given. A clear window, in which it stays under 1 just above the plasmon, is looked for only where the plasmon lies under 5 eV.", "At 633 nm, depending on the polarisation, it reflects 52% across c and 59% along c, a contrast of 7 points.", "Between 0.5 and 5 eV, a small sphere of it in water absorbs with its most prominent peak at 1.48 eV, where its cross-section for each volume is 5.4 μm² per μm³ and ε is 6.1 + 21i for the polarisation that absorbs most. By 5 eV that cross-section has risen further, to 34. The sphere's plasmon needs ε₁ near −3.5 and a small ε₂.", "From 2.92 eV to 3.23 eV, ε₁ is negative for one polarisation and positive for another. But to count as hyperbolic it has to be larger in size than ε₂ in both, and no such range is 0.05 eV wide. Within that stretch it comes nearest at 3.13 eV, where ε is 4.3 + 39i across c and −3.8 + 36i along c."]}, "run_times": {"this_property": ["r²SCAN single point with independent-particle optics (4 atoms, 972 k-points, 72 bands, k·p interpolation between the k-points): 29 s on 4 vCPUs (AMD EPYC)."]}}